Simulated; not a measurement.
{"formula": "Na3B7O12", "space_group": "P-1", "property": "orbital make-up of the electronic states", "method": {"name": "r²SCAN, with Löwdin's projections of the states", "program": "our DFT code", "known_error": "In our tests on 61 crystals, our DFT code and VASP agreed within 0.05 eV on a centre and 1 point on a share nine times in ten, but another choice of orbitals often changes a share by 10 to 60% of itself, and typically moves a centre by 0.1 eV, or by 0.3 for an early metal's d and 0.7 for a metal's p."}, "notes": ["Our DFT code projects the states on free atoms' orbitals, made orthogonal by Löwdin's method, and our own script averages over energy, so counts and shares are approximate.", "A shell's centre is the mean energy of the middle 80% of its filled states, over all its element's atoms, and its marks are the means around their 10% and 90% points. Its count includes its share of the bonds, so a formally empty shell has one too.", "What a shell has below the lowest energy that is counted, as in the 2s bands of N, O and F, is left out, so its count can be short.", "Energies are from the valence-band top, and states are counted down to −12 eV. A shell may have gaps between its marks, so its centre is a mean and needn't be a level. Weight in a distant band can pull a mark far out, and the centre too.", "The shares of the highest filled and the lowest empty state are means over any states that are degenerate with them. Those within 0.3 eV can differ, since a flatter band nearby can outweigh that state.", "The remaining notes are on the crystal's structure and ground state.", "The gap in r²SCAN is typically 20 to 30% too narrow, by our tests."], "caution": "Some of these results are doubtful; see the notes after them.", "values": {"filled_shells": {"B 2p": {"electrons_per_atom": 1.1, "centre_eV": -5.23, "lower_mark_eV": -7.6, "upper_mark_eV": -2.6}, "O 2p": {"electrons_per_atom": 4.9, "centre_eV": -3.17, "lower_mark_eV": -7.4, "upper_mark_eV": -0.7}}, "shares_within_0.3_eV_of_the_valence_band_top_percent": {"O 2p": 98, "B 2p": 1, "the rest": 1}, "shares_within_0.3_eV_of_the_conduction_band_bottom_percent": {"B 2p": 4, "O 2p": 3, "the rest": 93}, "shares_of_the_highest_filled_state_percent": {"O 2p": 98, "B 2p": 1, "the rest": 1}, "shares_of_the_lowest_empty_state_percent": {"B 2p": 3, "O 2p": 2, "the rest": 95}}, "structure": {"cell": {"a": 6.649, "b": 8.226, "c": 8.867, "alpha": 95.55, "beta": 100.54, "gamma": 99.5}, "sites": [["Na", "2i", 0.0514, 0.0811, 0.2882], ["Na", "2i", 0.2659, 0.2293, 0.9786], ["Na", "2i", 0.4322, 0.268, 0.6638], ["B", "2i", 0.0989, 0.731, 0.2463], ["B", "2i", 0.1586, 0.4504, 0.2936], ["B", "2i", 0.1881, 0.4947, 0.725], ["B", "2i", 0.2729, 0.8708, 0.0487], ["B", "2i", 0.2886, 0.8468, 0.527], ["B", "2i", 0.4021, 0.9538, 0.8086], ["B", "2i", 0.4888, 0.3052, 0.3061], ["O", "2i", 0.045, 0.5946, 0.6839], ["O", "2i", 0.0994, 0.8154, 0.1067], ["O", "2i", 0.1242, 0.3375, 0.7595], ["O", "2i", 0.1735, 0.8572, 0.3846], ["O", "2i", 0.219, 0.5979, 0.2433], ["O", "2i", 0.2396, 0.9221, 0.9052], ["O", "2i", 0.2756, 0.3315, 0.3165], ["O", "2i", 0.2837, 0.9614, 0.65], ["O", "2i", 0.3946, 0.5411, 0.7325], ["O", "2i", 0.4122, 0.7305, 0.5431], ["O", "2i", 0.4638, 0.1655, 0.1883], ["O", "2i", 0.4706, 0.8771, 0.1342]], "relaxed_in": "r²SCAN", "starting_structure": "a measured one from the Crystallography Open Database"}, "ground_state": {"method": "r²SCAN", "program": "our DFT code", "energy_above_hull_meV_per_atom": 0, "magnetic_order": "none"}, "notes_on_the_results": {"notes": ["The rest of the states lies in shells that aren't named, such as most elements' outer s, or in no orbital, as between the atoms. At the conduction-band bottom it is so large that the named shells are a poor description. Most metals' empty p shells aren't projected on, so their neighbours' counts and shares take in part of that weight."]}, "run_times": {"this_property": ["Our DFT code, r²SCAN single point with density of states (44 atoms, 36 k-points, 441-point k-mesh for the density of states): 2.1 min on 16 vCPUs (AMD EPYC)."]}}